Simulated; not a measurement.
{"formula": "CdSe", "space_group": "P6_3mc", "property": "the formation energy and the cohesive energy", "method": {"name": "the RPA on formation and cohesion, starting from the crystal as relaxed in r²SCAN+rVV10", "program": "VASP 6.6.1", "as_run": ["VASP calculated the energy by the RPA, with exact exchange, on r²SCAN's orbitals, for the structure that r²SCAN+rVV10 relaxed, and moved no atom."], "by_quantity": ["formation energy, cohesive energy: RPA"], "in_general": "Exact exchange plus correlation in the random-phase approximation (RPA), on r²SCAN's orbitals, for the relaxed crystal, its elements and most free atoms, without vibrations. It takes metals and magnets. In our tests it missed 41 measured formation enthalpies by 0.05 eV per atom on average, and r²SCAN by 0.07. Twelve light insulators' cohesive energies were 0.1 to 0.4 eV per atom below the measurements in Goldzak et al. (2022). VASP gives the exchange and correlation energies. In a second check, our DFT code repeats them for the crystal and most elements, but no free atom. Our own scripts combine and extrapolate runs with several cutoffs, k-meshes, boxes and frozen cores.", "caveats": ["The error is judged from the changes with the k-mesh and from tests against a second program. The cohesive energy's error also has an allowance for the free atoms, which is largest, and partly a guess, for an open d shell. Both errors leave out the RPA's own error.", "The RPA's orbitals, r²SCAN's and not PBEsol's, were chosen here partly because they matched measured energies and volumes slightly better, in tests that may have included this crystal."]}, "notes": ["VASP calculated the energy by the RPA, with exact exchange, on r²SCAN's orbitals, for the structure that r²SCAN+rVV10 relaxed, and moved no atom.", "The error is judged from the changes with the k-mesh and from tests against a second program. The cohesive energy's error also has an allowance for the free atoms, which is largest, and partly a guess, for an open d shell. Both errors leave out the RPA's own error. Between two forms of one formula the elements cancel, which usually leaves an error of 0.01 to 0.025 eV per atom. The calculations went as far as 48 k-points for CdSe."], "structure": {"cell": {"a": 4.317, "c": 7.041}, "sites": [["Cd", "2b", "1/3", "2/3", 0], ["Se", "2b", "1/3", "2/3", 0.3759]], "relaxed_in": "r²SCAN+rVV10", "starting_structure": "a measured one from the Crystallography Open Database"}, "values": {"formation_energy_by_the_RPA_in_eV_per_atom": -0.73, "cohesive_energy_by_the_RPA_in_eV_per_atom": 2.42}, "notes_on_the_results": {"notes": ["Formation energy by the RPA: −0.73 ± 0.03 eV per atom, from hcp Cd (space group P6_3/mmc) and trigonal Se (space group P3_121), whose energies were found beforehand. Solid Cd and Se are as r²SCAN+rVV10 relaxed them.", "r²SCAN+rVV10 itself gives a formation energy of −0.726 eV per atom.", "Cohesive energy by the RPA: 2.42 ± 0.07 eV per atom, from free atoms, without zero-point motion. For comparison, it gives 1.01 for hcp Cd and 2.37 for trigonal Se, in eV per atom.", "r²SCAN+rVV10 itself gives a cohesive energy of 2.74 eV per atom."], "on_the_method": {"uncertainty_of_the_calculation": {"formation energy": "0.03 eV per atom", "cohesive energy": "0.07 eV per atom"}}}, "run_times": {"this_calculation": ["Choice of k-meshes: 1 s on 4 vCPUs (AMD EPYC).", "VASP, r²SCAN ground state, 7 runs (4 atoms): from 14 s (12 k-points) to 41 s (864 k-points) on 16 vCPUs (AMD EPYC), summing to 2.5 min.", "VASP, RPA@r²SCAN total energy with its ground state (4 atoms, 18 k-points, 460 eV cutoff, all bands, 307 eV response cutoff): 22 min on 32 vCPUs (AMD EPYC).", "VASP, EXX@r²SCAN energy with its ground state, 2 runs (4 atoms, 18 k-points): 28 to 43 s each on 16 vCPUs (AMD EPYC).", "VASP, RPA@r²SCAN total energy at reduced cutoffs with its ground state, 2 runs (4 atoms, 380 eV cutoff, bands to 220 eV, 150 eV response cutoff): 2.8 min (18 k-points) and 3.7 min (3×3×3 k-mesh) on 16 vCPUs (AMD EPYC).", "VASP, RPA@r²SCAN total energy at reduced cutoffs with its ground state (4 atoms, 48 k-points, 380 eV cutoff, bands to 220 eV, 150 eV response cutoff): 5.3 min on 32 vCPUs (AMD EPYC).", "Together these used 17 vCPU-hours."]}}